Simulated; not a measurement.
{"step": "Me-amd* + CH3CH2OH* → HMe-amd* + CH3CH2O*", "abbreviations": {"HMe-amd": "N,N'-dimethylacetamidine, C4H10N2", "Me-amd": "N,N'-dimethylacetamidinate, C4H9N2"}, "face": "Ru(0001)", "about": "Part of a network of reactions for the thermal atomic layer deposition of Ru on itself. The slab was cut from the crystal at rev-vdW-DF2's lattice (a = 2.711, c = 4.276 Å), and is 6.4 Å thick, with its lowest 50% of atoms held. In rev-vdW-DF2's tests of this slab with Cl, CO and an adatom, a finer k-mesh than the energies' moved an energy of adsorption by up to 0.01 eV (0.5%), a wider cell (where the site was the same) by 0.01 eV (0.6%), and more held layers by 0.07 eV (3.3%), where the percentages are of those energies' mean size.", "method": "Plane-wave PAW DFT in our DFT code. rev-vdW-DF2 made the structures and vibrations, from starts that learned potentials proposed, and r²SCAN+rVV10, optB88-vdW and RPBE are single points on those structures. optB88-vdW is close kin to rev-vdW-DF2, so their agreement shows little, and RPBE has no dispersion, so it binds large fragments too weakly. A star marks what is adsorbed. Each fragment is alone in its cell on a clean face, where a film that grows is crowded and rough. Energies are electronic, with no zero-point energy unless they say so. The slab is Ru64, with its lowest 32 atoms held, in a cell of 1.02 nm² by 25 Å, with a dipole correction. Its k-mesh is 2×2 shifted for structures and 3×3 shifted for energies, which are extrapolated from a Gaussian smearing of 0.2 eV. Each energy had a search for lower electronic states. rev-vdW-DF2's also tested for a magnet, and the other methods have spin only where it found one. Wavenumbers are with the slab held still, so by the reduced mass the stretch of a bond to one of its atoms is too low, by up to about half where that atom is much the lighter. Reactants and products are each at their lowest found, and apart, from runs that aren't among those timed here. Atoms count as bonded within 1.22 times the sum of their covalent radii plus 0.1 Å, and hollows of different stacking aren't told apart.", "search": "The learned potential PET-MAD began 18 scans and 40 guesses with the bonds half made, and refined the lowest, which it also tried at 24 other places. Another learned potential climbed from 32 copies of the lowest tops. DFT tried 4 of the lowest paths, and a lower one may exist. Moves between sites and conformers are taken to be faster than the step. One calculator jumped between all these structures, which is the likely cause of any warning on its trajectory's energy.", "known_errors": ["Against 15 barriers of small molecules on Ru, Rh, Ir and NiAl, derived from measurements (three are those of functionals that match molecular beams, one of them RPBE), the mean absolute error was 0.41 eV (46% of the mean size) in rev-vdW-DF2, 0.50 (55%) in r²SCAN+rVV10, 0.35 (39%) in optB88-vdW and 0.16 (18%) in RPBE. On average rev-vdW-DF2 put the 7 from the gas 0.56 eV (77%) too low, the 5 splittings on the surface 0.29 eV (31%) too low and the 3 recombinations 0.28 eV (22%) too high. In rev-vdW-DF2, 29 differences between them of over 0.2 eV (0.87 on average) were 58% off, and 86% had the right sign. So rev-vdW-DF2 missed our pass mark (0.2 eV and 25%, with differences under 50% off and 85% right in sign). RPBE met it. Trends between faces are barely tested. No measured case had a halogen, a precursor or a large ligand, or was on Mo or a silicide.", "A random 162 steps were searched again on PET-MAD alone, about three times as hard and from another seed. In rev-vdW-DF2 its top was over 0.1 eV lower (about 14% of a typical barrier) in 24, and that much higher in 11. Only 10 of the lower ones were converged saddles that lead to the products, and those were at most 0.5 eV lower.", "As a test of the program alone, VASP made r²SCAN+rVV10 single points on the same structures for 1099 steps of smaller fragments without spin. Its barriers differed from our DFT code's by a mean 0.004 eV (0.6% of their mean size), and by at most 0.03."], "outcome": "The top is a saddle that was converged on DFT's forces, with a negative curvature along its mode. DFT relaxations from its two sides gave the structures before and after it. Those could stop at 0.05 eV/Å, so either may be a shelf and no true minimum.", "top_above_the_reactants_eV": {"rev-vdW-DF2": 0.22, "r²SCAN+rVV10": 0.24, "optB88-vdW": 0.18, "RPBE": 0.37, "range": "0.19 eV, 75% of their mean size (0.06 eV without RPBE)"}, "reaction_energy_eV": {"rev-vdW-DF2": -0.4, "r²SCAN+rVV10": -0.43, "optB88-vdW": -0.35, "RPBE": -0.11, "range": "0.32 eV, 99% of their mean size (0.08 eV without RPBE)", "signs": "agree"}, "rates": {"about": "By transition-state theory, at kT/h over the highest in free energy of the top and the two sides, with no tunnelling, diffusion or count of equivalent paths. Where two fragments meet, a constant is per site, and is to be multiplied by both coverages. The adsorbate's atoms vibrate harmonically on a rigid slab, with imaginary modes and those under 50 cm⁻¹ raised to that, which understates the entropy of what is loosely bound.", "°C": [200, 300, 400], "forward": {"rev-vdW-DF2_zero_point_change_to_the_top_eV": -0.08, "rev-vdW-DF2_prefactor_over_the_top_at_300_°C_per_s": "4.7e+11", "log10_rate_constant_per_s": {"rev-vdW-DF2": [10.2, 10.4, 10.6], "r²SCAN+rVV10": [10.0, 10.3, 10.5], "optB88-vdW": [10.6, 10.8, 10.9], "RPBE": [8.6, 9.1, 9.5], "range": [2.0, 1.7, 1.4], "range_without_RPBE": [0.6, 0.5, 0.4]}}, "backward": {"rev-vdW-DF2_zero_point_change_to_the_top_eV": -0.13, "rev-vdW-DF2_prefactor_over_the_top_at_300_°C_per_s": "1.7e+13", "log10_rate_constant_per_s": {"rev-vdW-DF2": [8.0, 8.9, 9.6], "r²SCAN+rVV10": [7.5, 8.5, 9.3], "optB88-vdW": [8.9, 9.7, 10.3], "RPBE": [9.4, 10.1, 10.6], "range": [1.9, 1.6, 1.3], "range_without_RPBE": [1.4, 1.2, 1.0]}}}, "in_rev-vdW-DF2": {"apart": {"Me-amd*": "N to 2 Ru; N to 1 Ru", "CH3CH2OH*": "O to 1 Ru", "CH3CH2O*": "O to 3 Ru", "HMe-amd*": "N to 2 Ru; C to 1 Ru; N to 1 Ru"}, "along_the_path": {"before": {"eV_against_the_top_on_the_structures_mesh": -0.02, "parting_O23–H24_Å": 1.04, "forming_N5–H24_Å": 1.56, "bonded": "N to 1 Ru (×2); O to 1 Ru"}, "top": {"eV_against_the_top_on_the_structures_mesh": 0.0, "parting_O23–H24_Å": 1.17, "forming_N5–H24_Å": 1.33, "bonded": "N to 1 Ru (×2); O to 2 Ru"}, "after": {"eV_against_the_top_on_the_structures_mesh": -0.09, "parting_O23–H24_Å": 1.54, "forming_N5–H24_Å": 1.08, "bonded": "N to 1 Ru (×2); O to 2 Ru"}}, "at_the_top": {"bonds_to_the_slab_Å": {"N5–Ru(s)": [2.2], "N11–Ru(s)": [2.12], "O23–Ru(s)": [2.24, 2.32]}, "own_bonds_Å": {"C1–N5": 1.47, "N5–C6": 1.38, "C6–C7": 1.51, "C6–N11": 1.32, "N11–C12": 1.47, "C16–C20": 1.51, "C20–O23": 1.45, "N5–H24": 1.33, "O23–H24": 1.17}, "bader_charge_e": -0.46, "bader_charges_e": {"C1": 0.3, "N5": -1.09, "C6": 0.97, "C7": 0.01, "N11": -1.1, "C12": 0.31, "C16": 0.02, "C20": 0.45, "O23": -1.07}, "work_function_eV": {"clean": 5.3, "with_it": 3.42}, "d_band_centre_of_the_bonded_atoms_when_clean_eV": -1.46, "largest_move_of_a_slab_atom_Å": 0.08, "wavenumbers_cm-1": "585i 47 53 74 86 101 114 131 143 155 201 218 229 237 244 278 299 346 367 431 463 507 515 566 641 773 800 863 959 996 1004 1013 1072 1073 1081 1094 1110 1121 1127 1247 1291 1327 1349 1353 1358 1369 1392 1401 1414 1418 1421 1423 1428 1438 1443 1455 1477 1548 2868 2879 2882 2919 2932 2937 2941 2946 2955 2967 2989 3003 3016 3066", "structure_Å": "C1 0.00 0.00 2.94; H2 -1.05 -0.32 2.83; H3 0.26 0.09 4.01; H4 0.08 1.00 2.48; N5 0.92 -0.90 2.22; C6 1.16 -2.14 2.78; C7 0.52 -2.47 4.11; H8 0.51 -3.55 4.28; H9 -0.52 -2.12 4.11; H10 1.03 -1.98 4.95; N11 1.95 -2.99 2.17; C12 2.44 -4.14 2.92; H13 3.38 -4.49 2.45; H14 2.67 -3.88 3.97; H15 1.72 -4.98 2.89; C16 4.44 -0.42 3.65; H17 5.10 -0.10 4.48; H18 5.03 -1.00 2.93; H19 3.66 -1.07 4.07; C20 3.85 0.80 2.97; H21 3.23 1.41 3.66; H22 4.64 1.45 2.56; O23 3.00 0.41 1.86; H24 2.07 -0.24 2.14; Ru(s) 0.83 -0.76 0.03; Ru(s) 2.24 -3.06 0.06; Ru(s) 3.62 -0.68 0.01; Ru(s) 2.26 1.61 0.03"}}, "run_times": ["a search for a fragment's poses with the learned potential PET-MAD (79 atoms): 188 s on 16 vCPUs (AMD EPYC).", "a search for a step's saddles with the learned potential PET-MAD (88 atoms): 1,263 s on 16 vCPUs (AMD EPYC).", "rev-vdW-DF2 search for a saddle and its ends in our DFT code, with the learned potential PET-MAD choosing the steps, 2 runs (88 atoms): 262 to 858 s each on 16 vCPUs (AMD EPYC).", "rev-vdW-DF2 relaxation of a slab in our DFT code (64 atoms): 29 s on 16 vCPUs (AMD EPYC).", "rev-vdW-DF2 single point on a slab in our DFT code, with a search for lower electronic states, 3 runs (64 to 88 atoms): 18 to 319 s each on 16 vCPUs (AMD EPYC).", "r²SCAN+rVV10 single point on a slab in our DFT code, with a search for lower electronic states, 2 runs (64 to 88 atoms): 115 to 214 s each on 16 vCPUs (AMD EPYC).", "optB88-vdW single point on a slab in our DFT code, with a search for lower electronic states, 2 runs (64 to 88 atoms): 35 to 55 s each on 16 vCPUs (AMD EPYC).", "RPBE single point on a slab in our DFT code, with a search for lower electronic states, 2 runs (64 to 88 atoms): 31 to 57 s each on 16 vCPUs (AMD EPYC).", "searches for saddles and their ends with a learned potential, and not DFT (88 atoms): 24 s on one shared H100.", "rev-vdW-DF2 force constants of an adsorbate by finite differences in our DFT code, 4 runs (88 atoms): 525 to 756 s each on 16 vCPUs (AMD EPYC)."]}